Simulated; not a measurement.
{"formula": "K2TaBr2Cl4", "space_group": "C2/m", "property": "band gap", "method": {"name": "HSE06, without phonons or spin–orbit coupling", "program": "dft", "known_error": "In our one test on a magnet of a 4d or 5d metal HSE06's gap was about 2 eV wider than the measured one, and in 44 magnetic insulators of 3d metals it missed by 0.7 eV on average."}, "notes": ["Whether the gap is direct is judged in the zone of the magnetic cell, which is twice as large as the crystal's primitive cell and folds its bands.", "Spin–orbit coupling, which is left out, may change this gap.", "An atomic sphere holds only a third to three quarters of a 4d or 5d ion's spin.", "The remaining notes are on the crystal's structure and ground state.", "The magnetic orders were compared without spin–orbit coupling, which is strong on Ta, and can change which is lowest.", "r²SCAN+rVV10 can choose the wrong magnetic order, or give one to a crystal that really has none."], "caution": "The crystal's structure or ground state is in some doubt; see the notes after the results.", "values": {"band_gap_eV": 1.3, "gap_type": "indirect", "least_direct_gap_eV": 1.47, "band_gap_with_spin_orbit_eV": null, "sizes_of_the_largest_moments_within_atomic_spheres_μB": {"Ta": 0.55}}, "structure": {"cell": {"a": 12.536, "b": 6.887, "c": 7.053, "beta": 124.15}, "sites": [["K", "4i", 0.2496, 0, 0.7731], ["Ta", "2a", 0, 0, 0], ["Br", "4i", 0.2468, 0, 0.3001], ["Cl", "8j", 0.0258, 0.243, 0.7849]], "relaxed_in": "r²SCAN+rVV10", "starting_structure": "a calculated one from the Alexandria database"}, "ground_state": {"method": "r²SCAN+rVV10", "program": "dft", "energy_above_hull_meV_per_atom": 17, "band_gap_eV": 0.39, "band_gap_with_spin_orbit_eV": 0.36, "magnetic_order": "antiferromagnetic", "kind_of_order_is_decided_in_this_method": false}, "notes_on_the_results": {"notes": ["HSE06 with spin–orbit coupling isn't set up here for magnets. The change that the coupling makes in r²SCAN+rVV10 would leave a gap of 1.26 eV, but what it does to this partly filled shell there needn't hold in HSE06.", "The remaining notes are on the crystal's structure and ground state.", "The magnetic order is undecided, since the lowest states are too close to rank with confidence.", "The gap depends on the order: in r²SCAN+rVV10 and on the same k-points, another state, with a net moment of 1.0 μB per formula unit, has no gap."]}, "run_times": {"this_property": ["HSE06 single point with band energies (18 atoms, 18 k-points, bands at 8 k-points, spin-polarised): 59 s on 32 vCPUs (Intel Xeon)."]}}